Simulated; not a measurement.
{"material": "amorphous Hf₀.₈Ge₀.₂O₂ on Si₃Ge", "family": "amorphous insulators on silicon, germanium and other cubic channels", "design": {"channel": "Si3Ge", "host": "Hf", "guest": "Ge", "share": 0.2, "nitrogen": 0}, "what": "one periodic stack of amorphous Hf₀.₈Ge₀.₂O₂ and Si₃Ge(001), with two interfaces", "formula": "Hf32Ge32O96Si64", "method": "A stack is periodic, with two abrupt interfaces on Si₃Ge(001), and has no native oxide, interlayer, hydrogen or fixed charge. The insulator has just enough extra anions to take the electrons of the faces' cut bonds. The channel is an unstrained, ordered cell of eight atoms, and not a random alloy. The insulator was melted and quenched between the faces by the learned potential PET-MAD, with every mass set to 25 u, under restraints that keep the channel whole, its back bonds free of anions, the anions apart and the film unpolarised. Then r²SCAN relaxed it for up to about eight steps at one k-point, with the channel's inner planes held, and lined up the two sides by the potentials at their atoms. The insulator's edges are medians over 6 cells of the glass alone, which PET-MAD quenched and r²SCAN relaxed. They are from PBE0 with 1/ε∞ of exact exchange, in one snapshot of PET-MAD's zero-point and 300 K vibrations. The channel's edges are HSE06's at r²SCAN's lattice, with the valence edge raised as spin–orbit coupling raises r²SCAN's. The code is our DFT code, but for the channel's lattice and spin–orbit shift and the glass's ε∞, which are VASP's.", "check_against_measurements": {"summary": "This method failed its check, against internal photoemission from one group on 12 channels and photoemission from seven groups on silicon. Between channels, a change in the insulator's conduction edge over the channel's valence edge was 0.68 eV off (root mean square), where 0.5 was allowed and predicting no change gives 0.70. A change of insulator was 0.69 eV off for electrons, against 0.64, and 0.87 for holes, against 0.92. Without silica, both were about twice as far off as predicting no change. Against internal photoemission, the conduction edges of insulators other than silica lay 0.5 eV too low on silicon, on average, and 0.5 eV too high on germanium. Barriers for holes were 0.7 eV too high on average, and Al₂O₃'s and HfO₂'s on silicon 0.9 to 2.3 eV too high. Nine of the alloy channels weren't compared, SiGe among them. The channel's gap, which the barrier for electrons subtracts, is unchecked, as are the density, the permittivity and the bonds.", "properties": {}}, "caveats": ["The potential feels no long-range field, and it sets where the ions near the interface end up, and so the interface's dipole. Melting eight pairs again in r²SCAN moved their mean barriers by up to 0.7 eV, and the standard errors leave that out.", "A stack has a gap if r²SCAN gives it over 0.3 eV at its one k-point. The others are averaged in, and the mean is unsound if they are the majority.", "By our own rule, a cell is partly crystallised if its cations' strongest Bragg peak is over half a perfect crystal's. Glassy ones have 0.15 to 0.4 of it, and some lie between.", "The hybrid's gaps of these glasses can miss those of real films by about 2 eV either way. Silica's is 9.9 eV against a measured 8.9 (Afanas'ev and Stesmans, 2000)."], "against_photoemission": "This very pair wasn't compared. In the check's HfO₂ on Si, the insulator's conduction edge over the channel's valence edge is 0.65 eV below the median of 3 series of measurements (whose values span 0.1 eV), and the barrier for holes is 1.12 eV above the median of 6 series of measurements (whose values span 0.6 eV). In the check's Hf₀.₉Si₀.₁O₂ on Si, the insulator's conduction edge over the channel's valence edge is 0.25 eV below one group's measured value, and the barrier for holes is 0.63 eV above one group's measured value. This design may miss by another amount.", "this_stack": {"electron_barrier_ev": 1.308, "hole_barrier_ev": 3.845, "r2scan_gap_at_one_k_point_ev": 0.912}, "mean_of_all_stacks": {"electron_barrier_ev": 1.816, "hole_barrier_ev": 3.338, "percent_with_a_gap": 50.0}, "partly_crystallised": false, "strongest_bragg_peak_of_the_cations": 0.209, "mean_atom_of_the_channel_faces": {"bonds_to_insulator_anions": 2.125, "bonds_to_insulator_cations": 0.0, "bonds_along_the_face": 0.0, "share_with_under_four_bonds": 0.0}, "largest_force_left_ev_angstrom": 0.641, "quench_ps": 13.8, "structure_from_learned_potential": {"lattice_angstrom": [[10.99, 0.0, 0.0], [0.0, 10.99, 0.0], [0.0, 0.0, 32.426]], "sites_fractional": [["Si", 0.9984, 0.9865, 0.4374], ["Si", 0.2729, 0.281, 0.4241], ["Si", 0.9959, 0.5015, 0.4136], ["Si", 0.1978, 0.7014, 0.4263], ["Si", 0.4836, 0.9984, 0.4271], ["Si", 0.8032, 0.2929, 0.4323], ["Si", 0.4659, 0.4982, 0.4264], ["Si", 0.7833, 0.7843, 0.4312], ["Ge", 0.1282, 0.3713, 0.3779], ["Si", 0.3706, 0.1271, 0.3825], ["Ge", 0.1159, 0.8677, 0.3834], ["Si", 0.3631, 0.6287, 0.3806], ["Ge", 0.6282, 0.3783, 0.391], ["Si", 0.8893, 0.1315, 0.3861], ["Ge", 0.6296, 0.8821, 0.3867], ["Si", 0.8664, 0.6371, 0.3812], ["Si", 0.0002, 0.2463, 0.3383], ["Ge", 0.2468, 0.9981, 0.3403], ["Si", 0.9962, 0.7492, 0.338], ["Ge", 0.2516, 0.5017, 0.3364], ["Si", 0.5045, 0.2511, 0.3423], ["Ge", 0.7553, 0.008, 0.3417], ["Si", 0.5012, 0.7535, 0.3417], ["Ge", 0.7435, 0.5007, 0.341], ["Si", 0.1236, 0.1264, 0.2966], ["Si", 0.3764, 0.3736, 0.2966], ["Si", 0.1236, 0.6264, 0.2966], ["Si", 0.3764, 0.8736, 0.2966], ["Si", 0.6236, 0.1264, 0.2966], ["Si", 0.8764, 0.3736, 0.2966], ["Si", 0.6236, 0.6264, 0.2966], ["Si", 0.8764, 0.8736, 0.2966], ["Si", 0.9986, 0.0014, 0.2551], ["Si", 0.2514, 0.2486, 0.2551], ["Si", 0.9986, 0.5014, 0.2551], ["Si", 0.2514, 0.7486, 0.2551], ["Si", 0.4986, 0.0014, 0.2551], ["Si", 0.7514, 0.2486, 0.2551], ["Si", 0.4986, 0.5014, 0.2551], ["Si", 0.7514, 0.7486, 0.2551], ["Ge", 0.1236, 0.3736, 0.2128], ["Si", 0.3764, 0.1264, 0.2128], ["Ge", 0.1236, 0.8736, 0.2128], ["Si", 0.3764, 0.6264, 0.2128], ["Ge", 0.6236, 0.3736, 0.2128], ["Si", 0.8764, 0.1264, 0.2128], ["Ge", 0.6236, 0.8736, 0.2128], ["Si", 0.8764, 0.6264, 0.2128], ["Si", 0.9986, 0.2486, 0.1695], ["Ge", 0.2514, 0.0014, 0.1695], ["Si", 0.9986, 0.7486, 0.1695], ["Ge", 0.2514, 0.5014, 0.1695], ["Si", 0.4986, 0.2486, 0.1695], ["Ge", 0.7514, 0.0014, 0.1695], ["Si", 0.4986, 0.7486, 0.1695], ["Ge", 0.7514, 0.5014, 0.1695], ["Si", 0.1236, 0.1264, 0.1271], ["Si", 0.3764, 0.3736, 0.1271], ["Si", 0.1236, 0.6264, 0.1271], ["Si", 0.3764, 0.8736, 0.1271], ["Si", 0.6236, 0.1264, 0.1271], ["Si", 0.8764, 0.3736, 0.1271], ["Si", 0.6236, 0.6264, 0.1271], ["Si", 0.8764, 0.8736, 0.1271], ["Si", 0.9925, 0.0066, 0.0874], ["Si", 0.2566, 0.2448, 0.0868], ["Si", 0.9955, 0.501, 0.0855], ["Si", 0.2562, 0.7501, 0.0857], ["Si", 0.5021, 0.9968, 0.0839], ["Si", 0.7507, 0.2531, 0.0844], ["Si", 0.5016, 0.5007, 0.0841], ["Si", 0.7559, 0.7458, 0.0842], ["Ge", 0.1213, 0.3659, 0.0484], ["Si", 0.3822, 0.1288, 0.0422], ["Ge", 0.1174, 0.8768, 0.0486], ["Si", 0.3908, 0.637, 0.0422], ["Ge", 0.6231, 0.3732, 0.039], ["Si", 0.8864, 0.1402, 0.0435], ["Ge", 0.6342, 0.8714, 0.0414], ["Si", 0.8761, 0.6212, 0.0393], ["Si", 0.0168, 0.2484, 0.9911], ["Ge", 0.219, 0.0282, 0.0053], ["Si", 0.0321, 0.7263, 0.0052], ["Ge", 0.2441, 0.5105, 0.0091], ["Si", 0.5234, 0.2245, 0.9966], ["Ge", 0.7473, 0.022, 0.0001], ["Si", 0.5294, 0.7399, 0.9956], ["Ge", 0.7296, 0.5166, 0.9914], ["Hf", 0.3637, 0.6325, 0.6051], ["Hf", 0.7987, 0.1108, 0.6622], ["Ge", 0.7677, 0.2429, 0.7518], ["O", 0.8499, 0.6814, 0.8133], ["Hf", 0.9, 0.8833, 0.6031], ["O", 0.4582, 0.4958, 0.6988], ["O", 0.2971, 0.0402, 0.6507], ["O", 0.7637, 0.4624, 0.941], ["O", 0.1183, 0.6051, 0.8233], ["O", 0.4317, 0.9722, 0.7151], ["O", 0.5528, 0.4273, 0.8846], ["O", 0.13, 0.9669, 0.4619], ["O", 0.882, 0.6288, 0.6639], ["Ge", 0.1659, 0.1338, 0.8919], ["Hf", 0.5402, 0.3466, 0.6802], ["Ge", 0.4164, 0.5961, 0.7373], ["Hf", 0.1249, 0.8532, 0.9223], ["O", 0.809, 0.9089, 0.6599], ["O", 0.022, 0.1841, 0.5437], ["O", 0.0414, 0.3828, 0.9702], ["Hf", 0.4282, 0.2951, 0.8944], ["O", 0.6879, 0.4525, 0.8196], ["Hf", 0.6239, 0.2729, 0.5852], ["O", 0.6933, 0.476, 0.658], ["Hf", 0.8113, 0.768, 0.7041], ["O", 0.2814, 0.4546, 0.9588], ["O", 0.4928, 0.2206, 0.7269], ["O", 0.8867, 0.3538, 0.7585], ["Hf", 0.0397, 0.5927, 0.6333], ["O", 0.541, 0.6487, 0.6147], ["O", 0.7621, 0.7842, 0.5827], ["O", 0.7968, 0.2228, 0.5704], ["O", 0.9025, 0.2098, 0.9617], ["O", 0.5182, 0.1077, 0.4594], ["Hf", 0.1421, 0.4289, 0.922], ["Hf", 0.1477, 0.106, 0.5016], ["Hf", 0.334, 0.1318, 0.7067], ["O", 0.207, 0.2334, 0.4656], ["O", 0.7324, 0.7483, 0.4768], ["O", 0.0894, 0.5978, 0.9093], ["O", 0.3024, 0.1572, 0.7719], ["O", 0.5101, 0.397, 0.6175], ["Hf", 0.4772, 0.2145, 0.7896], ["O", 0.99, 0.45, 0.5999], ["O", 0.2948, 0.8368, 0.8872], ["O", 0.0715, 0.2571, 0.8988], ["O", 0.6189, 0.633, 0.9793], ["O", 0.5307, 0.8512, 0.5307], ["Hf", 0.6558, 0.0567, 0.8415], ["O", 0.3172, 0.7865, 0.627], ["O", 0.1601, 0.0716, 0.8424], ["O", 0.6807, 0.209, 0.7951], ["O", 0.2271, 0.5249, 0.6329], ["Ge", 0.7403, 0.7597, 0.8472], ["Hf", 0.1915, 0.3616, 0.6648], ["O", 0.168, 0.2415, 0.7146], ["O", 0.7705, 0.245, 0.4777], ["O", 0.0291, 0.0984, 0.7751], ["O", 0.8773, 0.2814, 0.6564], ["O", 0.3762, 0.8231, 0.7977], ["O", 0.3576, 0.2815, 0.6687], ["O", 0.13, 0.1506, 0.9831], ["O", 0.0284, 0.7598, 0.6093], ["O", 0.6625, 0.8134, 0.7307], ["Hf", 0.5142, 0.8716, 0.7606], ["O", 0.4113, 0.7445, 0.7166], ["O", 0.3036, 0.0511, 0.5257], ["O", 0.8051, 0.1152, 0.723], ["O", 0.143, 0.6348, 0.9944], ["O", 0.28, 0.544, 0.7584], ["Hf", 0.9629, 0.2681, 0.5983], ["Hf", 0.4846, 0.0363, 0.5148], ["O", 0.4353, 0.896, 0.4602], ["O", 0.0563, 0.0201, 0.9123], ["O", 0.1312, 0.3332, 0.7981], ["Hf", 0.2442, 0.4662, 0.8132], ["O", 0.2577, 0.7273, 0.4704], ["O", 0.1203, 0.8496, 0.7882], ["O", 0.8948, 0.4778, 0.8568], ["O", 0.0413, 0.4602, 0.6831], ["O", 0.904, 0.4062, 0.4384], ["O", 0.349, 0.605, 0.8424], ["Ge", 0.1439, 0.2054, 0.768], ["O", 0.4924, 0.5888, 0.4653], ["O", 0.0055, 0.8002, 0.9627], ["O", 0.8839, 0.9488, 0.5437], ["O", 0.8174, 0.5835, 0.7368], ["O", 0.5168, 0.175, 0.5532], ["O", 0.4775, 0.8241, 0.9585], ["O", 0.8919, 0.8818, 0.4429], ["Hf", 0.5217, 0.5446, 0.8313], ["O", 0.3698, 0.3876, 0.4378], ["O", 0.1388, 0.2372, 0.6237], ["Hf", 0.8349, 0.5058, 0.7929], ["O", 0.253, 0.9415, 0.9582], ["O", 0.9315, 0.0727, 0.6204], ["Hf", 0.4143, 0.9408, 0.9177], ["O", 0.8627, 0.0319, 0.8508], ["Ge", 0.1924, 0.0691, 0.6094], ["O", 0.4209, 0.3863, 0.8072], ["Hf", 0.8504, 0.4532, 0.692], ["O", 0.1881, 0.9795, 0.716], ["Ge", 0.6267, 0.5197, 0.6109], ["Hf", 0.8779, 0.1076, 0.9134], ["O", 0.6838, 0.0251, 0.5163], ["Hf", 0.42, 0.7297, 0.4953], ["O", 0.6172, 0.115, 0.9867], ["Hf", 0.7382, 0.4012, 0.885], ["O", 0.9384, 0.8534, 0.7348], ["O", 0.6846, 0.8829, 0.8194], ["O", 0.5317, 0.0324, 0.7929], ["O", 0.3204, 0.1221, 0.9059], ["O", 0.7954, 0.9916, 0.9484], ["Hf", 0.2465, 0.7574, 0.8303], ["O", 0.5619, 0.9838, 0.888], ["O", 0.7519, 0.2206, 0.8862], ["O", 0.528, 0.621, 0.775], ["O", 0.359, 0.6515, 0.5465], ["O", 0.6173, 0.6696, 0.8601], ["O", 0.6885, 0.446, 0.5692], ["Hf", 0.7197, 0.8488, 0.5283], ["Ge", 0.0959, 0.8587, 0.7341], ["Hf", 0.9776, 0.6465, 0.8646], ["O", 0.9617, 0.0937, 0.4722], ["O", 0.0941, 0.5948, 0.4365], ["O", 0.6954, 0.3464, 0.7178], ["Hf", 0.3059, 0.8579, 0.6822], ["O", 0.474, 0.2712, 0.9527], ["O", 0.8446, 0.7555, 0.8878], ["O", 0.0736, 0.8203, 0.8623], ["O", 0.2722, 0.3786, 0.8765], ["O", 0.6406, 0.1948, 0.6431], ["Hf", 0.842, 0.1237, 0.5182], ["O", 0.1567, 0.7547, 0.6985], ["O", 0.5098, 0.1926, 0.8519], ["Hf", 0.0202, 0.9815, 0.822]]}, "structure_after_r2scan": {"lattice_angstrom": [[10.99, 0.0, 0.0], [0.0, 10.99, 0.0], [0.0, 0.0, 32.426]], "sites_fractional": [["Si", 0.9731, 0.003, 0.4277], ["Si", 0.2702, 0.2765, 0.4238], ["Si", 0.9938, 0.4961, 0.4133], ["Si", 0.1985, 0.6894, 0.427], ["Si", 0.4831, 0.9909, 0.4256], ["Si", 0.7995, 0.2906, 0.4311], ["Si", 0.463, 0.4915, 0.4263], ["Si", 0.7847, 0.7785, 0.4241], ["Ge", 0.1276, 0.3685, 0.3785], ["Si", 0.3712, 0.1246, 0.3835], ["Ge", 0.1417, 0.8526, 0.3828], ["Si", 0.3618, 0.6236, 0.3807], ["Ge", 0.6247, 0.3776, 0.3905], ["Si", 0.8771, 0.1382, 0.382], ["Ge", 0.6266, 0.8789, 0.3853], ["Si", 0.8683, 0.6293, 0.3791], ["Si", 0.0013, 0.2474, 0.3373], ["Ge", 0.2505, 0.0011, 0.3394], ["Si", 0.9974, 0.7503, 0.3386], ["Ge", 0.2488, 0.499, 0.3359], ["Si", 0.5028, 0.2494, 0.3424], ["Ge", 0.7509, 0.0051, 0.3399], ["Si", 0.4984, 0.7505, 0.3412], ["Ge", 0.7429, 0.4977, 0.3397], ["Si", 0.1236, 0.1264, 0.2966], ["Si", 0.3764, 0.3736, 0.2966], ["Si", 0.1236, 0.6264, 0.2966], ["Si", 0.3764, 0.8736, 0.2966], ["Si", 0.6236, 0.1264, 0.2966], ["Si", 0.8764, 0.3736, 0.2966], ["Si", 0.6236, 0.6264, 0.2966], ["Si", 0.8764, 0.8736, 0.2966], ["Si", 0.9986, 0.0014, 0.2551], ["Si", 0.2514, 0.2486, 0.2551], ["Si", 0.9986, 0.5014, 0.2551], ["Si", 0.2514, 0.7486, 0.2551], ["Si", 0.4986, 0.0014, 0.2551], ["Si", 0.7514, 0.2486, 0.2551], ["Si", 0.4986, 0.5014, 0.2551], ["Si", 0.7514, 0.7486, 0.2551], ["Ge", 0.1236, 0.3736, 0.2128], ["Si", 0.3764, 0.1264, 0.2128], ["Ge", 0.1236, 0.8736, 0.2128], ["Si", 0.3764, 0.6264, 0.2128], ["Ge", 0.6236, 0.3736, 0.2128], ["Si", 0.8764, 0.1264, 0.2128], ["Ge", 0.6236, 0.8736, 0.2128], ["Si", 0.8764, 0.6264, 0.2128], ["Si", 0.9986, 0.2486, 0.1695], ["Ge", 0.2514, 0.0014, 0.1695], ["Si", 0.9986, 0.7486, 0.1695], ["Ge", 0.2514, 0.5014, 0.1695], ["Si", 0.4986, 0.2486, 0.1695], ["Ge", 0.7514, 0.0014, 0.1695], ["Si", 0.4986, 0.7486, 0.1695], ["Ge", 0.7514, 0.5014, 0.1695], ["Si", 0.1236, 0.1264, 0.1271], ["Si", 0.3764, 0.3736, 0.1271], ["Si", 0.1236, 0.6264, 0.1271], ["Si", 0.3764, 0.8736, 0.1271], ["Si", 0.6236, 0.1264, 0.1271], ["Si", 0.8764, 0.3736, 0.1271], ["Si", 0.6236, 0.6264, 0.1271], ["Si", 0.8764, 0.8736, 0.1271], ["Si", 0.9908, 0.0077, 0.0872], ["Si", 0.2539, 0.2477, 0.0862], ["Si", 0.9983, 0.4976, 0.0854], ["Si", 0.2547, 0.7514, 0.0857], ["Si", 0.5, 0.9972, 0.0845], ["Si", 0.7511, 0.2516, 0.0843], ["Si", 0.5005, 0.5004, 0.0844], ["Si", 0.7555, 0.7451, 0.0846], ["Ge", 0.118, 0.3623, 0.0451], ["Si", 0.3766, 0.1248, 0.042], ["Ge", 0.114, 0.8761, 0.0485], ["Si", 0.3867, 0.6345, 0.0425], ["Ge", 0.6199, 0.371, 0.0395], ["Si", 0.8864, 0.1407, 0.0419], ["Ge", 0.6292, 0.8692, 0.0428], ["Si", 0.874, 0.6166, 0.0399], ["Si", 0.0169, 0.2444, 0.9901], ["Ge", 0.2152, 0.023, 0.0042], ["Si", 0.0258, 0.726, 0.0062], ["Ge", 0.2388, 0.5136, 0.009], ["Si", 0.5186, 0.2212, 0.9983], ["Ge", 0.7407, 0.0201, 0.0036], ["Si", 0.5271, 0.7346, 0.998], ["Ge", 0.7267, 0.5133, 0.9927], ["Hf", 0.3458, 0.6193, 0.6039], ["Hf", 0.797, 0.0843, 0.6623], ["Ge", 0.7671, 0.2192, 0.7519], ["O", 0.8464, 0.6636, 0.811], ["Hf", 0.8924, 0.8561, 0.6021], ["O", 0.467, 0.4715, 0.7022], ["O", 0.2948, 0.022, 0.6524], ["O", 0.759, 0.455, 0.9418], ["O", 0.1186, 0.5926, 0.8233], ["O", 0.4292, 0.954, 0.7174], ["O", 0.5544, 0.4103, 0.8842], ["O", 0.1212, 0.9937, 0.4332], ["O", 0.8719, 0.6037, 0.6617], ["Ge", 0.163, 0.1197, 0.8961], ["Hf", 0.5353, 0.3198, 0.6816], ["Ge", 0.4216, 0.5787, 0.7383], ["Hf", 0.1217, 0.8265, 0.9242], ["O", 0.8053, 0.8821, 0.6585], ["O", 0.019, 0.1621, 0.5407], ["O", 0.0332, 0.379, 0.966], ["Hf", 0.4253, 0.282, 0.8958], ["O", 0.6901, 0.4355, 0.8191], ["Hf", 0.612, 0.2395, 0.5859], ["O", 0.6876, 0.4458, 0.655], ["Hf", 0.8093, 0.743, 0.7043], ["O", 0.2749, 0.4555, 0.9584], ["O", 0.4895, 0.1967, 0.728], ["O", 0.8842, 0.3311, 0.758], ["Hf", 0.0261, 0.5634, 0.6296], ["O", 0.5229, 0.6139, 0.6131], ["O", 0.7552, 0.7592, 0.5801], ["O", 0.7889, 0.1993, 0.5707], ["O", 0.9094, 0.1971, 0.9576], ["O", 0.5134, 0.0969, 0.4599], ["Hf", 0.14, 0.4277, 0.9213], ["Hf", 0.1373, 0.0901, 0.4931], ["Hf", 0.3275, 0.1113, 0.7094], ["O", 0.199, 0.2321, 0.4655], ["O", 0.7514, 0.7551, 0.4726], ["O", 0.0894, 0.6057, 0.9096], ["O", 0.296, 0.1465, 0.7735], ["O", 0.5008, 0.3599, 0.619], ["Hf", 0.4726, 0.1987, 0.7907], ["O", 0.9769, 0.4222, 0.5965], ["O", 0.2965, 0.8208, 0.8872], ["O", 0.0854, 0.2539, 0.8982], ["O", 0.6181, 0.6309, 0.98], ["O", 0.5242, 0.8343, 0.5288], ["Hf", 0.6505, 0.0418, 0.8423], ["O", 0.3129, 0.772, 0.6288], ["O", 0.162, 0.0638, 0.845], ["O", 0.6773, 0.1903, 0.7948], ["O", 0.215, 0.5044, 0.631], ["Ge", 0.7377, 0.7443, 0.8443], ["Hf", 0.1841, 0.3394, 0.6658], ["O", 0.1575, 0.2242, 0.7157], ["O", 0.7775, 0.2282, 0.4757], ["O", 0.0245, 0.0844, 0.7787], ["O", 0.8754, 0.2538, 0.6555], ["O", 0.3698, 0.807, 0.7949], ["O", 0.3492, 0.2622, 0.6713], ["O", 0.1318, 0.1453, 0.9796], ["O", 0.0222, 0.7325, 0.6068], ["O", 0.6632, 0.7965, 0.7301], ["Hf", 0.5177, 0.8543, 0.7628], ["O", 0.4194, 0.723, 0.7151], ["O", 0.2876, 0.0218, 0.5146], ["O", 0.8038, 0.0915, 0.723], ["O", 0.1407, 0.6409, 0.9922], ["O", 0.2833, 0.5287, 0.7584], ["Hf", 0.9583, 0.2402, 0.5967], ["Hf", 0.4745, 0.0163, 0.5127], ["O", 0.4362, 0.8819, 0.457], ["O", 0.049, 0.0025, 0.9106], ["O", 0.1264, 0.3259, 0.7974], ["Hf", 0.2453, 0.4534, 0.8136], ["O", 0.2459, 0.7308, 0.4715], ["O", 0.1135, 0.8414, 0.7906], ["O", 0.8963, 0.466, 0.8577], ["O", 0.0315, 0.439, 0.6808], ["O", 0.9009, 0.4016, 0.4385], ["O", 0.3512, 0.5943, 0.8414], ["Ge", 0.1363, 0.1925, 0.7699], ["O", 0.4884, 0.5802, 0.4662], ["O", 0.9923, 0.7976, 0.9634], ["O", 0.8722, 0.93, 0.5442], ["O", 0.8152, 0.5594, 0.736], ["O", 0.4975, 0.1435, 0.5557], ["O", 0.4721, 0.8166, 0.9605], ["O", 0.9033, 0.8727, 0.424], ["Hf", 0.5222, 0.5269, 0.8324], ["O", 0.3673, 0.3821, 0.4386], ["O", 0.134, 0.2159, 0.624], ["Hf", 0.838, 0.4838, 0.7932], ["O", 0.244, 0.9276, 0.9575], ["O", 0.928, 0.0463, 0.6191], ["Hf", 0.4091, 0.9278, 0.9186], ["O", 0.8526, 0.0147, 0.8513], ["Ge", 0.1903, 0.0486, 0.6116], ["O", 0.4215, 0.3734, 0.8063], ["Hf", 0.8425, 0.4295, 0.6907], ["O", 0.187, 0.9666, 0.7181], ["Ge", 0.6098, 0.4857, 0.6096], ["Hf", 0.8675, 0.085, 0.9153], ["O", 0.675, 0.0099, 0.5156], ["Hf", 0.4104, 0.7193, 0.4946], ["O", 0.6156, 0.1154, 0.9867], ["Hf", 0.7388, 0.3868, 0.8869], ["O", 0.9376, 0.8331, 0.7321], ["O", 0.6732, 0.8649, 0.8171], ["O", 0.5245, 0.017, 0.7942], ["O", 0.3206, 0.1091, 0.9083], ["O", 0.7843, 0.9776, 0.952], ["Hf", 0.2467, 0.745, 0.831], ["O", 0.5575, 0.9675, 0.888], ["O", 0.7468, 0.2061, 0.8871], ["O", 0.5314, 0.6088, 0.7764], ["O", 0.3435, 0.6444, 0.5457], ["O", 0.6207, 0.651, 0.8603], ["O", 0.6653, 0.4137, 0.5665], ["Hf", 0.7144, 0.8326, 0.5268], ["Ge", 0.0938, 0.8476, 0.7368], ["Hf", 0.9758, 0.6376, 0.8633], ["O", 0.952, 0.0507, 0.475], ["O", 0.0911, 0.5889, 0.4372], ["O", 0.694, 0.3199, 0.7169], ["Hf", 0.3071, 0.8382, 0.6851], ["O", 0.469, 0.2696, 0.9542], ["O", 0.8439, 0.7512, 0.884], ["O", 0.0733, 0.8084, 0.8629], ["O", 0.2791, 0.3763, 0.8763], ["O", 0.6379, 0.1633, 0.6433], ["Hf", 0.8326, 0.1059, 0.5181], ["O", 0.1623, 0.7398, 0.7041], ["O", 0.5063, 0.179, 0.8525], ["Hf", 0.0202, 0.9712, 0.8278]]}, "definitions": "The barrier for holes is the channel's valence edge less the insulator's, and that for electrons is the insulator's conduction edge less the channel's. By our own rule, the glass's valence edge passes over one filled level for every 20 anions, which in oxides usually puts it 0.2 to 0.7 eV under the highest, and with nitrogen can put it further. Its conduction edge passes over up to as many empty levels that are spread over fewer than ten atoms.", "run_times": ["r²SCAN and HSE06 on the channel's crystal in our DFT code (8 atoms): 120 s on 16 vCPUs (Intel Xeon).", "melt, quench and vibrations of the glass with PET-MAD, 6 runs (105 atoms): 1,122 to 1,193 s each on 4 vCPUs (Intel Xeon).", "r²SCAN relaxation of the glass in our DFT code, 6 runs (105 atoms): 299 to 1,637 s each on 16 vCPUs (Intel Xeon).", "levels of the glass in our DFT code, once with HSE06 and twice with dielectric-dependent PBE0, 6 runs (105 atoms): 559 to 3,301 s each on 16 vCPUs (Intel Xeon).", "melt and quench of the insulator on the channel with PET-MAD, 10 runs (224 atoms): 537 to 1,112 s each on 16 vCPUs (AMD EPYC, Intel Xeon).", "r²SCAN relaxation of the stack in our DFT code, 10 runs (224 atoms): 245 to 516 s each on 16 vCPUs (AMD EPYC, Intel Xeon)."]}